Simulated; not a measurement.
{"formula": "LiAgPu2S4", "space_group": "P2/m", "property": "band gap", "method": {"name": "HSE06, without phonons or spin–orbit coupling", "program": "dft", "known_error": "We have no test on such magnets, and in our tests on four magnetic dioxides of actinides HSE06 missed the measured gap by 0.3 eV on average."}, "notes": ["The least direct gap is taken within one spin.", "HSE06 with spin–orbit coupling isn't set up here for magnets.", "Spin–orbit coupling, which is left out, splits a partly filled f shell, and may change this gap markedly.", "Coordinates of k are in the reciprocal axes of the conventional cell.", "The remaining notes are on the crystal's structure and ground state.", "A partly filled 5f shell has several states in r²SCAN, and a calculation can end in one that is up to 0.1 eV per atom above the lowest, with another gap and another ranking of the magnetic orders.", "r²SCAN puts the filled 5f levels of plutonium too high and the empty ones too low, so the real gap may be much wider than r²SCAN's.", "The ground state's two gaps alone don't show whether spin–orbit coupling has inverted the bands.", "r²SCAN can choose the wrong magnetic order, or give one to a crystal that really has none."], "caution": "The crystal's structure or ground state is in some doubt; see the notes after the results.", "values": {"band_gap_eV": 1.71, "gap_type": "indirect", "valence_top_at": "zone-boundary point k = (0.5, 0, 0)", "conduction_bottom_at": "Γ", "least_direct_gap_eV": 2.12, "least_direct_gap_at": "zone-boundary point k = (0.5, 0, 0)", "band_gap_with_spin_orbit_eV": null}, "structure": {"cell": {"a": 6.507, "b": 4.081, "c": 7.045, "beta": 111.27}, "sites": [["Li", "1a", 0, 0, 0], ["Ag", "1f", 0, 0.5, 0.5], ["Pu", "1e", 0.5, 0.5, 0], ["Pu", "1g", 0.5, 0, 0.5], ["S", "2m", 0.2497, 0, 0.7545], ["S", "2n", 0.2519, 0.5, 0.2463]], "relaxed_in": "r²SCAN", "starting_structure": "a calculated one from the Alexandria database"}, "ground_state": {"method": "r²SCAN", "program": "dft", "energy_above_hull_meV_per_atom": 23, "band_gap_eV": 0.4, "band_gap_with_spin_orbit_eV": 0.34, "magnetic_order": "ferromagnetic", "kind_of_order_is_decided_in_this_method": false}, "notes_on_the_results": {"notes": ["Both edges belong to the majority spin.", "The remaining notes are on the crystal's structure and ground state.", "The ground state's moments on plutonium are the spins alone, without the orbital moments that spin–orbit coupling brings. The real moments on plutonium, and their order, may be quite different, or they may vanish.", "The magnetic order is undecided, since the runs disagree on how the lowest states rank."]}, "run_times": {"this_property": ["HSE06 single point with band energies, 2 runs (8 atoms, 50 k-points, bands at 8 k-points, spin-polarised): 3.3 to 5.0 min each on 16 vCPUs (Intel Xeon).", "PBEsol+U single point, 2 runs (8 atoms, 18 k-points, spin-polarised): 12 to 30 s each on 4 vCPUs (Intel Xeon).", "PBEsol+U search for the lowest filling of the orbitals (8 atoms, 18 k-points, spin-polarised, light settings): 25 s on 4 vCPUs (Intel Xeon).", "Together these used 2.3 vCPU-hours."]}}